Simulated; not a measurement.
{"formula": "Y2MgZn3Ga4", "space_group": "P-4m2", "property": "orbital make-up of the electronic states", "method": {"name": "r²SCAN, with Löwdin's projections of the states", "program": "our DFT code", "known_error": "In our tests on 61 crystals, our DFT code and VASP agreed within 0.05 eV on a centre and 1 point on a share nine times in ten, but another choice of orbitals often changes a share by 10 to 60% of itself, and typically moves a centre by 0.1 eV, or by 0.3 for an early metal's d and 0.7 for a metal's p."}, "notes": ["Our DFT code projects the states on free atoms' orbitals, made orthogonal by Löwdin's method, and our own script averages over energy, so counts and shares are approximate.", "A shell's centre is the mean energy of the middle 80% of its filled states, over all its element's atoms, and its marks are the means around their 10% and 90% points. Its count includes its share of the bonds, so a formally empty shell has one too.", "In our tests against measurement (in arXiv:1505.05245 and arXiv:2007.11150), r²SCAN put the d states of Zn and Cd 1.6 to 3.2 eV too high.", "Energies are from the Fermi level, and states are counted down to −17 eV. A shell may have gaps between its marks, so its centre is a mean and needn't be a level. Weight in a distant band can pull a mark far out, and the centre too.", "Densities of states are of both spins, and are converged to about 5%, except beside narrow peaks and in dips. Those at the Fermi level are averaged over about 0.1 eV, so beside a steep edge they take in its tail.", "The rest of the states lies in shells that aren't named, such as most elements' outer s, or in no orbital, as between the atoms. Most metals' empty p shells aren't projected on, so their neighbours' counts and shares take in part of that weight.", "The d shell of Y is wide enough to take in part of the neighbours' states, so its weight in the filled states and at the Fermi level can be too high."], "structure": {"cell": {"a": 4.114, "c": 11.012}, "sites": [["Y", "2g", 0, 0.5, 0.2596], ["Mg", "1a", 0, 0, 0], ["Zn", "1b", 0.5, 0.5, 0], ["Zn", "2g", 0, 0.5, 0.6359], ["Ga", "1c", 0.5, 0.5, 0.5], ["Ga", "1d", 0, 0, 0.5], ["Ga", "2g", 0, 0.5, 0.8525]], "relaxed_in": "r²SCAN", "starting_structure": "a calculated one from the Alexandria database"}, "values": {"filled_shells": {"Y 4d": {"electrons_per_atom": 2.2, "centre_eV": -2.26, "lower_mark_eV": -6.9, "upper_mark_eV": -0.4}, "Zn 3d": {"electrons_per_atom": 9.9, "centre_eV": -7.72, "lower_mark_eV": -8.1, "upper_mark_eV": -7.2}, "Ga 4s": {"electrons_per_atom": 1.3, "centre_eV": -6.7, "lower_mark_eV": -9.5, "upper_mark_eV": -2.6}, "Ga 4p": {"electrons_per_atom": 2.9, "centre_eV": -2.84, "lower_mark_eV": -7.2, "upper_mark_eV": -0.7}}, "states_at_the_fermi_level_per_eV_per_atom": 0.23, "mean_states_per_eV_per_atom_in_ranges_from_the_fermi_level": {"−1.5 to 0 eV": 0.41, "−0.3 to 0 eV": 0.31, "0 to 0.3 eV": 0.18, "0 to 1.5 eV": 0.28}, "shares_at_the_fermi_level_percent": {"Ga 4p": 45, "Y 4d": 39, "Ga 4s": 5, "Zn 3d": 2, "the rest": 10}, "states_at_the_fermi_level_per_eV_per_atom_of_its_element": {"Y 4d": 0.44, "Zn 3d": 0.012, "Ga 4s": 0.026, "Ga 4p": 0.25}}, "ground_state": {"method": "r²SCAN", "program": "our DFT code", "energy_above_hull_meV_per_atom": 48, "magnetic_order": "none"}, "notes_on_the_results": {"notes": ["Within 1.5 eV of the Fermi level the density of states, per eV and atom and averaged over about 0.1 eV, is highest (0.50) at the lower end of that range. Within 1.5 eV of the Fermi level it is lowest (0.18) at +0.15 eV."]}, "run_times": {"this_property": ["Our DFT code, r²SCAN single point with density of states (10 atoms, 324 k-points, 1,536-point k-mesh for the density of states): 33 s on 16 vCPUs (AMD EPYC)."]}}